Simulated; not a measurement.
{"formula": "C3H5N3O2", "space_group": "Pna2_1", "property": "refractive index and optical absorption", "method": {"name": "r²SCAN+rVV10 by independent particles, moved to HSE06's gap, without excitons, local fields, phonons or spin–orbit coupling", "program": "dft", "known_error": "In our tests on three crystals of molecules or rare-gas atoms the refractive index was 6 to 9% too high, partly because their relaxed cells are denser than the measured ones."}, "notes": ["Local fields, which are strong in a molecule or a molecular ion, would lower the index most along its bonds, and can halve the birefringence, though they hardly changed a carbonate's.", "The onsets rest on HSE06's gap, which is too narrow in such crystals, and leave out excitons, which lower a real edge and so take back much of that error, or reverse it. In our two tests, that gap lay 0.3 and 0.4 eV above the measured edge of absorption.", "Coordinates of k are in the reciprocal axes of the conventional cell.", "The remaining notes are on the crystal's structure and ground state.", "In a crystal of molecules, the gap in r²SCAN+rVV10 was typically 35 to 45% narrower than by G₀W₀ in our tests."], "caution": "The crystal's structure or ground state is in some doubt; see the notes after the results.", "structure": {"cell": {"a": 18.895, "b": 6.703, "c": 3.646}, "sites": [["C", "4a", 0.096, 0.0594, 0], ["C", "4a", 0.1193, 0.583, 0.4339], ["C", "4a", 0.1859, 0.8998, 0.2848], ["H", "4a", 0.0204, 0.854, 0.2058], ["H", "4a", 0.074, 0.5726, 0.6179], ["H", "4a", 0.1117, 0.4813, 0.2036], ["H", "4a", 0.1673, 0.5423, 0.5817], ["H", "4a", 0.2009, 0.1805, 1.0248], ["O", "4a", 0.0616, 0.189, 0.8361], ["O", "4a", 0.2455, 0.866, 0.4082], ["N", "4a", 0.0722, 0.8778, 0.1142], ["N", "4a", 0.127, 0.7859, 0.3084], ["N", "4a", 0.1658, 0.069, 0.0966]], "relaxed_in": "r²SCAN+rVV10", "starting_structure": "a measured one from the Crystallography Open Database"}, "values": {"refractive_index_at_long_wavelengths": 1.65, "electronic_permittivity": 2.71, "refractive_index_at_589_nm": 1.67, "refractive_index_at_589_nm_by_polarisation": {"along a": 1.76, "along b": 1.7, "along c": 1.54}, "birefringence_at_long_wavelengths": 0.207, "birefringence_at_589_nm": 0.22, "abbe_number": 44, "onset_of_direct_absorption_at_1_per_μm_eV": 6.05, "onset_above_band_gap_eV": 0.21, "onset_of_direct_absorption_at_10_per_μm_eV": 6.07, "direct_absorption_at_589_nm_per_μm": 0, "efficiency_of_an_ideal_solar_cell_0.5_μm_thick_by_direct_absorption_percent": 0.0}, "ground_state": {"method": "r²SCAN+rVV10", "program": "dft", "energy_above_hull_meV_per_atom": 161, "magnetic_order": "none"}, "notes_on_the_results": {"notes": ["Every transition is moved up by 1.05 eV, which makes the least direct gap 6.05 eV, as in HSE06. The band gap in HSE06 is 5.85 eV, and without phonons nothing is absorbed between the two.", "The transition across r²SCAN+rVV10's least direct gap, at a point near k = (0.43, 0.5, 0.47), is weak: its Kane energy 2|p|²/m is 0.91 eV, as a mean over polarisations (0.00 along a, 2.2 along b and 0.50 along c). Several states lie at each end, and the Kane energy is summed over those at one end. The first transition at that point whose mean Kane energy is 1 eV or more lies 0.16 eV higher. But absorption is strong just above that gap, so the transition across the least direct gap doesn't describe the edge.", "The polarisations' onsets lie close together: their spread, from where one reaches 1 per μm to where all do, is 0.01 eV.", "Up to 13 eV, the mean ε₂, smoothed by 0.1 eV, has 5 peaks, of which the lowest in energy and the most prominent are 4.6 at 6.3 eV, 1.8 at 7.3 eV, 4.9 at 8.0 eV and 2.3 at 10.2 eV.", "The remaining notes are on the crystal's structure and ground state.", "Its volume ends 8% smaller and its cell's c ends 6% shorter than in the measured structure from which it began. The calculation leaves out thermal and zero-point expansion.", "Another structure of this formula, a measured one (COD 4508921) in space group P-1, made of separate C₃H₃O₄ and C₃H₇N₆ groups, lies 101 meV per atom below the crystal."]}, "run_times": {"this_property": ["HSE06 single point with band energies (52 atoms, 15 k-points, bands at 8 k-points): 32 s on 16 vCPUs (AMD EPYC).", "r²SCAN+rVV10 single point with independent-particle optics (52 atoms, 36 k-points, 18-point k-mesh for the optics, 206 bands, k·p interpolation between the k-points): 17 s on 16 vCPUs (AMD EPYC).", "r²SCAN+rVV10 single point with independent-particle optics (52 atoms, 36 k-points, 1 k-point for the optics, 81 empty bands): 24 s on 16 vCPUs (Intel Xeon).", "Together these used 19 vCPU-minutes."]}}